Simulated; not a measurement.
{"material": "amorphous Si₇₇Sr₁₄Mg₉ oxide", "nominal_atomic_percent": {"Mg": 3.25, "O": 63.9, "Si": 27.8, "Sr": 5.05}, "how_its_cells_were_made": "The learned potential PET-MAD-S 1.6 cooled 6 melts of about 100 atoms (starting temperature 4100 to 4400 K) at 89 to 97 K/ps, with its pressure corrected to DFT's, to 45% of their starting temperature, and then to 300 K in a few ps. VASP, in r²SCAN+rVV10 without spin, then relaxed each glass's atoms and volume at 0 K. Springs kept the hot anions from pairing. So fast a quench leaves more disorder than a real glass has, and the composition may really crystallise or unmix.", "cell": "Number 2 of 6. One cell's values scatter about the glass's.", "atoms_in_the_cell": {"Mg": 3, "O": 64, "Si": 28, "Sr": 5}, "structure": {"method": "A learned potential's quench, last relaxed in r²SCAN+rVV10 by our DFT code.", "cubic_cell_side_angstrom": 11.432, "positions_angstrom": {"Mg": [[2.13, 6.68, 6.49], [1.78, 3.51, 7.35], [7.41, 9.28, 1.97]], "O": [[3.51, 11.01, 1.96], [8.33, 3.75, 9.96], [9.91, 5.32, 7.02], [9.15, 10.15, 5.88], [11.04, 6.43, 1.1], [9.75, 4.5, 2.27], [1.96, 3.01, 9.21], [6.59, 5.98, 11.01], [9.6, 7.91, 7.2], [4.49, 0.77, 3.97], [0.73, 4.26, 3.3], [4.35, 3.91, 8.73], [5.09, 6.43, 7.49], [11.05, 3.92, 0.04], [4.61, 0.67, 8.13], [4.65, 10.09, 6.42], [5.84, 8.5, 11.23], [6.47, 1.34, 5.69], [2.52, 10.32, 7.98], [1.86, 6.55, 2.42], [0.09, 3.26, 6.61], [9.8, 4.06, 4.74], [5.86, 7.98, 5.4], [4.83, 9.51, 8.92], [8.55, 6.41, 9.02], [1.85, 1.89, 1.43], [4.12, 9.56, 3.94], [5.5, 1.5, 1.23], [10.1, 11.06, 3.69], [1.12, 6.39, 4.85], [10.74, 2.08, 3.4], [5.44, 5.37, 5.21], [6.82, 7.36, 1.9], [1.11, 11.32, 2.93], [8.09, 1.12, 2.19], [8.48, 10.31, 0.76], [4.46, 2.99, 5.33], [8.73, 8.72, 3.47], [6.59, 4.92, 8.89], [3.32, 9.14, 11.06], [6.36, 2.64, 3.45], [1.16, 8.59, 1.02], [8.89, 1.39, 11.1], [10.53, 0.53, 1.3], [3.9, 1.85, 10.55], [6.49, 1.87, 10.29], [1.39, 7.8, 7.79], [5.23, 11.01, 10.99], [1.99, 6.43, 11.23], [6.16, 10.54, 2.66], [4.45, 6.5, 0.91], [8.91, 5.63, 11.42], [8.83, 2.83, 6.83], [1.59, 11.05, 0.29], [7.38, 3.22, 0.95], [4.16, 6.3, 9.75], [11.36, 9.96, 7.54], [2.98, 4.83, 6.47], [3.24, 7.92, 5.56], [7.61, 6.36, 6.39], [10.95, 8.88, 5.05], [0.94, 9.37, 9.88], [3.43, 4.26, 11.17], [3.2, 4.89, 3.87]], "Si": [[8.89, 6.47, 7.46], [4.81, 9.53, 10.52], [1.77, 9.53, 11.23], [5.43, 1.89, 4.64], [4.0, 4.55, 5.24], [11.09, 0.6, 2.81], [5.96, 7.07, 0.58], [7.83, 2.61, 10.93], [5.24, 1.16, 11.09], [1.29, 9.29, 8.28], [5.08, 5.42, 8.77], [10.66, 3.73, 3.4], [1.11, 6.94, 1.03], [9.64, 9.64, 4.36], [6.79, 2.11, 1.99], [4.69, 10.85, 3.08], [8.93, 0.35, 0.95], [7.85, 5.38, 10.11], [10.33, 9.18, 6.6], [3.51, 5.87, 11.18], [10.04, 3.81, 6.43], [3.38, 3.24, 9.91], [10.21, 5.05, 0.71], [2.15, 0.38, 1.66], [4.16, 10.62, 7.88], [6.0, 6.56, 6.17], [4.48, 8.88, 5.39], [1.7, 5.49, 3.68]], "Sr": [[1.73, 8.71, 3.81], [8.2, 6.26, 3.46], [8.67, 1.29, 5.04], [0.44, 1.91, 10.87], [6.35, 2.39, 7.83]]}}, "density": {"method": "The volume that VASP's r²SCAN+rVV10 gave after the learned potential's quench.", "known_error": "It was 4% from the measured density (root mean square) in 45 oxide glasses and dense films.", "g_per_cm3": 2.58}, "thermal_conductivity": {"method": "Calculated by the harmonic theory of Allen and Feldman, in r²SCAN+rVV10 without spin, by our plane-wave PAW DFT code. That relaxed the cell's atoms again at its volume, to 0.003 eV/Å, and found its force constants by perturbation theory, at 500 eV and Γ. They were interpolated to 4×4×4 wavevectors, with the long-ranged forces of the Born charges. A mode's diffusivity sums its couplings to the others by the heat flux, and we gave that sum's delta function a Gaussian's standard deviation of 1.4 meV, which is four spacings of the lower half of the modes. The modes have Bose–Einstein statistics, and the structure is frozen at every temperature. Anharmonicity, the long free paths of sound waves, any electrons' heat and a film's interfaces are left out.", "known_error": "It usually reads low, and it failed its check on films. For about 55 bulk oxide glasses at room temperature, it gave a median 0.8 of the measured value, and 0.65 to 1.1 for eight in ten. About a quarter of those were measured as diffusivities, which we multiplied by our own heat capacities. For 19 oxide and nitride films the median was 0.8 too, but that range was 0.5 to 1.6, and it predicted the changes between one laboratory's films no better than assuming none. In–Zn and In–Ga–Zn oxides read 0.45 to 0.75, and no oxide of Hf or Zr could be checked. Other temperatures are nearly unchecked, and the cold values can be much lower still, as Si₃N₄'s was at 100 K.", "at_300_k_w_per_m_k": 0.772, "along_x_y_and_z_at_300_k_w_per_m_k": [0.771, 0.757, 0.789], "by_temperature_w_per_m_k": {"100 K": 0.391, "150 K": 0.537, "200 K": 0.64, "250 K": 0.715, "300 K": 0.772, "400 K": 0.851, "500 K": 0.9, "600 K": 0.933}}, "dielectric_response": {"method": "Perturbation theory in r²SCAN+rVV10 by our DFT code, on a shifted 2×2×2 mesh, with the ions' part from the harmonic modes at Γ. One soft mode can dominate that part in a cell.", "known_error": "These weren't themselves checked against measurements. In 356 oxide cells both constants were a median 2% above those of a method in VASP, whose static constant erred by about 25% against measured oxides. That one was 1.6 to 1.8 times too high for five of nine films with much La or Zr, and only 0.4 to 0.6 of the four highest measured constants, those of Nb₂O₅, SrTa₂O₆, LaLuO₃ and a bismuth borate.", "electronic_dielectric_constant": 2.29, "static_dielectric_constant": 5.63, "mean_born_charges_e": {"Mg": 1.94, "O": -1.65, "Si": 3.12, "Sr": 2.41}}, "run_times": ["r²SCAN+rVV10 relaxation, perturbation theory with a field and Allen–Feldman sums in our DFT code (100 atoms): 438 s on 16 vCPUs (AMD EPYC)."]}